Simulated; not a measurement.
{"formula": "ThCr2Si2", "space_group": "I4/mmm", "property": "plasma frequency and Fermi velocity", "method": {"name": "r²SCAN", "program": "The DFT code and BoltzTraP2 26.3.1", "known_error": "In our tests on 28 metals, its plasma frequencies missed the measured ones by 13% in the median and were mostly too high, most of all in the magnets Fe and FeSn, at 1.7 and 2.6 times the measured."}, "notes": ["BoltzTraP2 interpolated the bands from 1391 irreducible k-points. The sums over the Fermi surface are at 300 K, without spin–orbit coupling. The plasma frequency is Drude's, unscreened. All electrons are taken to have one mean free path λ, which isn't calculated. Correlations that make electrons heavier are left out.", "These are the figures of the magnetic order that is given, and can change much with that order.", "The remaining notes are on the crystal's structure and ground state.", "r²SCAN can give a metal moments that are too large, or that the real one lacks, and can choose the wrong order.", "r²SCAN's large moments on Cr made several metals' volumes over 5% too large in our tests."], "structure": {"cell": {"a": 4.141, "c": 10.472}, "sites": [["Th", "2a", 0, 0, 0], ["Cr", "4d", 0, 0.5, 0.25], ["Si", "4e", 0, 0, 0.3845]], "relaxed_in": "r²SCAN", "starting_structure": "a calculated one from the Materials Project"}, "values": {"plasma_frequency_eV": 2.31, "rms_fermi_velocity_1e5_m_per_s": 3.3, "resistivity_times_mean_free_path_1e-16_ohm_m2": 32.2, "lowest_plasma_frequency_eV": 2.11, "highest_plasma_frequency_eV": 2.4, "resistivity_times_mean_free_path_along_best_axis_1e-16_ohm_m2": 30.0, "resistivity_times_mean_free_path_along_worst_axis_1e-16_ohm_m2": 37.7}, "ground_state": {"method": "r²SCAN", "program": "dft", "energy_above_hull_meV_per_atom": 0, "magnetic_order": "antiferromagnetic"}, "notes_on_the_results": {"notes": ["The plasma frequency is 2.40 eV in the ab plane and 2.11 along c, with a root mean square of 2.31. On their own k-mesh, these sums have 0.34 states per eV and atom at the Fermi level.", "The resistivity times λ is 30.0 × 10⁻¹⁶ Ω m² in the ab plane and 37.7 along c, with a harmonic mean of 32.2."]}, "run_times": {"this_property": ["r²SCAN single point with band energies (5 atoms, 972 k-points, bands at 89 k-points, spin-polarised): 31 s on 4 vCPUs (AMD EPYC).", "r²SCAN single point with band energies, 6 runs (5 atoms, 972 k-points, spin-polarised): from 12 s (bands at 210 k-points) to 32 s (bands at 1,391 k-points) on 16 vCPUs (AMD EPYC), summing to 1.9 min.", "BoltzTraP2, band interpolation and Boltzmann transport, 4 runs (5 atoms, 4 bands): from 3 s (89 irreducible k-points) to 13 s (1,391 irreducible k-points) on 4 vCPUs (Intel Xeon), summing to 23 s.", "Together these used 34 vCPU-minutes."]}}